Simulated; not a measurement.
{"formula": "TiPd", "space_group": "Pmma", "property": "relaxed structure and ground state", "method": {"name": "r²SCAN+D4", "program": "dft", "in_general": "The crystal is relaxed with density functional theory in a plane-wave PAW code, using r²SCAN+D4, with spin. That is r²SCAN, a meta-GGA functional, with the D4 correction for dispersion forces. DFT starts from a learned potential's guess (PET-MAD or PET-OMat) where that lies near the starting structure, and from the starting structure too where the guess goes far. A few collinear magnetic orders are tried wherever a moment survives, and the relaxation keeps the starting symmetry unless such an order lowers it. All this is at 0 K, for perfectly ordered crystals, without zero-point energy, spin–orbit coupling or a Hubbard U. D4 adds an attraction between pairs of atoms, whose strength goes by their elements, their numbers of neighbours and their estimated charges, and a term for triples. For many elements the pairs' strength can change abruptly with the number of neighbours, which put steps of up to 40 meV per atom in the energies of their measured crystals as we scaled the cells. Such steps turned up with Be, Na, Mg, K, Ca, Cr, Mn, Fe, Co, Ni, Rb, Sr, Tc, Ru, Pd, In, Sn, Cs, Ba, Eu, Re, Os, Tl and Pb, though seldom with some of them. Smaller ones, of up to about 7 meV per atom, also turned up with some of the other elements, most often Mo and W."}, "notes": ["The dispersion term of r²SCAN+D4 can change abruptly with an atom's number of neighbours. As we scaled measured crystals' cells, this put steps of up to 23 meV per atom in the energies of some with Pd. We didn't check this crystal or its elements' references for such a step. One could make its cell and energy wrong."], "values": {"volume_Å3_per_atom": 15.43, "density_g_per_cm3": 8.3, "formation_energy_eV_per_atom": -0.545, "band_gap_eV": 0.0, "magnetic_order": "antiferromagnetic", "net_spin_moment_μB_per_formula_unit": 0.0, "largest_atomic_spin_moment_μB": 0.7}, "structure": {"cell": {"a": 4.495, "b": 2.833, "c": 4.846}, "sites": [["Ti", "2e", 0.25, 0, 0.1928], ["Pd", "2f", 0.25, 0.5, 0.6823]], "relaxed_in": "r²SCAN+D4", "starting_structure": "a calculated one from the Materials Project", "before_relaxation": {"space_group": "Pmma", "cell": {"a": 4.57, "b": 2.775, "c": 4.876}, "sites": [["Ti", "2e", 0.25, 0, 0.2025], ["Pd", "2f", 0.25, 0.5, 0.6866]]}}, "notes_on_the_results": {"notes": ["Relaxed TiPd: space group Pmma, 4 atoms in the primitive cell, 15.43 Å³ per atom, 8.30 g/cm³", "Neighbours: Ti has 8 Pd (4 at 2.72, 2 at 2.76 and 2 at 2.85 Å) and 4 Ti (2 at 2.83 and 2 at 2.92 Å) [anticuboctahedron]. Pd has 8 Ti (4 at 2.72, 2 at 2.76 and 2 at 2.85 Å) and 4 Pd (2 at 2.83 and 2 at 2.86 Å) [anticuboctahedron].", "Formation energy: −0.545 eV per atom, from ω-Ti (space group P6/mmm; r²SCAN+D4 puts this form 18 meV per atom lower than hcp Ti) and fcc Pd (space group Fm-3m, ferromagnetic in r²SCAN+D4, unlike the real metal; the moments lower it by about 10 meV per atom).", "Magnetism: undecided, since the lowest states are too close to rank with confidence. One has a net moment of 1.0 μB per formula unit, and the results here are for another, which is antiferromagnetic, with no net moment. Spins are parallel out to 2.92 Å, and opposed in all of the Ti–Ti pairs at 3.73 Å and in none at 4.07 Å. The spins form (001) layers 1.9 to 3.0 Å apart, two up and two down. The moments within atomic spheres, whose radii are about 0.4 of each atom's shortest bond and so grow with it, are Ti ±0.70 μB.", "This is the lowest state found from 14 collinear starts. On the structure relaxed from parallel spins, rougher runs with fewer k-points give the states these energies in meV per Ti, by the share of Ti–Ti pairs that are opposed: this order (none at 2.83 Å, none at 2.93 Å, all at 3.73 Å and all at 4.85 Å), −2.5; parallel, 0; half at 2.83 Å, none at 2.93 Å, none at 3.73 Å and none at 4.85 Å, +3.0; none at 2.83 Å, half at 2.93 Å, half at 3.73 Å and all at 4.85 Å (0.5 μB on Ti), +27; all at 2.83 Å, none at 2.93 Å, all at 3.73 Å and all at 4.85 Å (0.5 μB on Ti), +36. With each relaxed and with the full k-points, this state lies 1.5 meV per Ti below parallel spins. The list leaves out further states, from +30 up.", "Band gap (r²SCAN+D4): none, so it is a metal. The density of states at the Fermi level, averaged over about 0.1 eV, is 0.91 per eV per atom."]}, "run_times": {"this_calculation": ["r²SCAN+D4 single point, 12 runs: from 6 s (4 atoms, 540 k-points, light settings) to 35 s (8 atoms, 264 k-points, spin-polarised, light settings) on 4 vCPUs, summing to 3.3 min.", "r²SCAN+D4 single point, 4 runs (spin-polarised): from 10 s (16 atoms, 128 k-points, light settings) to 47 s (16 atoms, 880 k-points) on 16 vCPUs (AMD EPYC), summing to 84 s.", "r²SCAN+D4 relaxation, 9 runs: from 14 s (8 atoms, 300 k-points, spin-polarised, 7 steps) to 52 s (4 atoms, 3,520 k-points, spin-polarised, 6 steps) on 16 vCPUs, summing to 4.5 min.", "r²SCAN+D4 relaxation (4 atoms, 600 k-points, 7 steps): 20 s on 4 vCPUs (Intel Xeon).", "r²SCAN+D4 single point, 5 runs (8 atoms, spin-polarised, light settings): from 21 s (280 k-points) to 67 s (256 k-points) on 4 vCPUs, summing to 3.7 min.", "r²SCAN+D4 single point with band energies (8 atoms, 1,760 k-points, bands at 318 k-points, spin-polarised): 38 s on 16 vCPUs (AMD EPYC).", "Together these used 2.2 vCPU-hours."]}}